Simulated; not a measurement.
{"material": "amorphous Hf₄₉La₂₁Zr₁₇Al₁₃ oxynitride with 6% N", "family": "amorphous high-κ oxides", "design": {"base": "Hf", "second": "Zr", "second_percent": 17, "third": "Al", "third_percent": 13, "fourth": "La", "fourth_percent": 21, "nitrogen": 6}, "nominal_atomic_percent": {"Al": 4.68, "Hf": 17.65, "La": 7.56, "N": 3.84, "O": 60.15, "Zr": 6.12}, "method": "One cell of this glass, which learned potentials quenched from the melt and DFT then relaxed. One cell's values scatter about the glass's. Springs kept the hot anions from pairing. So fast a quench leaves more disorder than a real glass has, and the composition may really crystallise or unmix. VASP then calculated the cells in r²SCAN+rVV10 at one k-point, without spin. A cell counts as relaxed if no force is over 0.15 eV/Å. A learned potential proposes how the ions follow a strain or a field, and directions in which it slides are pinned. That can leave one cell's modulus a fifth too high. The moduli are Voigt's averages, an upper bound. Neighbours are counted within 1.32 times the cation's usual distance to its three nearest anions, and their means are over the cations. The mean bond length averages each kind of bond's median. The formation energy is from the elements' crystals and molecules, whose runs had their own cutoff and k-meshes, with no correction. The electrons' responses are plain r²SCAN's. The spectrum is of independent electrons on a finer mesh, with the empty bands raised by HSE06's shift. Tauc's line is fitted where α is 30,000 to 200,000 per cm, and no gap is given where it ends well below the cells' lowest transitions. The index is at 633 nm, from ε∞ in a finite field, with that spectrum's dispersion.", "check_against_measurements": {"summary": "Against measurements on dense films and bulk glasses of oxides and oxynitrides, this method's mean error, and its root-mean-square error in a change, were: density 1% low and 5% (45 cases); Young's modulus 18% low and 21% (29 cases); index 1% high and 3% (34 cases); dielectric constant κ 3% low and 37% (76 cases); Tauc gap 13% low and 23% (31 cases, and 1 with no value). Over amorphous materials of all sorts, they were 1% high and 2% for 50 bond lengths, and 1% high and 13% for 53 coordination numbers. No formation energy or thermal conductivity was compared.", "properties": {"density": {"bar": "met", "least_change_taken_as_resolved": "12%"}, "Young's modulus": {"bar": "missed, with an error in a change of 21% (23% among films), against a bar of 11% and 64% for predicting no change", "least_change_taken_as_resolved": "26%"}, "refractive index": {"bar": "missed, with an error in a change of 4.1% among films, against a bar of 3.5% and 19% for predicting no change", "least_change_taken_as_resolved": "7%"}, "dielectric constant κ": {"bar": "missed, with an error in a change of 37% (45% among films), against a bar of 15% and 90% for predicting no change", "least_change_taken_as_resolved": "57%"}, "Tauc gap": {"bar": "missed, with an error in a change of 23%, against a bar of 9% and 39% for predicting no change", "least_change_taken_as_resolved": "26%"}, "mean bond length": {"bar": "missed, with an error in a change of 2.7% among films, against a bar of 2% and 22% for predicting no change", "least_change_taken_as_resolved": "4%"}, "mean coordination number": {"bar": "missed, with an error in a change of 13% (15% among films), against a bar of 10% and 69% for predicting no change", "least_change_taken_as_resolved": "17%"}}}, "atoms_in_the_cell": {"Al": 4, "Hf": 18, "La": 8, "N": 4, "O": 60, "Zr": 6}, "density_g_per_cm3": 7.074, "youngs_modulus_gpa": 112.024, "mean_coordination": 5.75, "mean_bond_length_angstrom": 2.152, "formation_energy_ev_per_atom": -3.524, "bulk_modulus_gpa": 100.388, "shear_modulus_gpa": 42.627, "failures": [], "structure_from_the_learned_potential": {"cubic_cell_side_angstrom": 11.237, "positions_angstrom": {"Al": [[0.745, 7.949, 1.28], [6.189, 9.284, 8.24], [4.082, 4.964, 3.156], [10.951, 0.322, 5.809]], "Hf": [[11.058, 3.676, 5.761], [8.502, 5.929, 5.798], [8.932, 7.658, 2.953], [6.569, 10.749, 2.13], [5.002, 10.885, 5.101], [0.905, 10.45, 9.972], [6.265, 2.985, 4.746], [6.851, 4.623, 1.678], [8.535, 9.24, 5.808], [2.661, 9.412, 6.653], [6.195, 0.597, 10.342], [9.453, 2.188, 0.043], [1.702, 6.277, 8.391], [9.592, 8.045, 8.618], [3.456, 9.217, 2.72], [3.102, 4.368, 5.978], [3.556, 0.647, 8.603], [5.403, 3.158, 7.959]], "La": [[5.318, 7.266, 4.993], [0.964, 2.962, 8.78], [0.446, 7.917, 4.884], [9.112, 9.95, 0.184], [0.829, 0.458, 2.154], [9.749, 5.647, 11.037], [3.794, 5.061, 11.109], [0.798, 4.236, 2.453]], "N": [[4.498, 8.375, 1.054], [1.599, 9.211, 0.142], [3.491, 9.128, 4.819], [5.679, 8.174, 9.648]], "O": [[7.289, 2.456, 8.117], [4.861, 1.95, 9.546], [5.02, 3.559, 1.287], [6.795, 10.352, 5.758], [8.052, 1.866, 5.199], [6.098, 5.866, 0.213], [8.241, 3.715, 0.418], [2.455, 9.905, 8.706], [2.85, 5.159, 1.963], [5.144, 4.091, 6.181], [3.518, 5.948, 7.241], [5.66, 5.708, 3.011], [5.28, 4.771, 9.084], [6.762, 10.12, 0.105], [4.878, 8.607, 7.165], [3.143, 11.153, 2.524], [4.363, 10.76, 10.123], [9.692, 7.709, 6.607], [10.997, 6.66, 9.092], [10.45, 2.318, 1.795], [2.2, 2.309, 1.848], [10.146, 3.609, 4.027], [4.299, 3.293, 3.852], [9.735, 4.744, 6.77], [0.371, 6.224, 1.035], [5.524, 0.892, 1.032], [1.505, 7.76, 6.984], [5.711, 1.529, 6.214], [3.468, 5.808, 4.592], [7.371, 4.635, 4.978], [3.207, 7.063, 9.567], [9.98, 6.4, 4.244], [8.379, 0.359, 2.187], [6.281, 11.052, 8.39], [8.349, 6.105, 1.786], [7.66, 7.696, 4.674], [10.309, 8.485, 1.644], [3.684, 11.205, 6.69], [10.917, 0.373, 11.229], [7.899, 9.008, 7.848], [8.594, 7.698, 10.348], [10.736, 0.807, 4.109], [0.922, 10.282, 5.995], [5.53, 0.968, 3.634], [10.461, 9.671, 9.253], [1.554, 3.836, 4.672], [3.324, 2.67, 7.586], [11.228, 1.902, 6.655], [7.305, 3.013, 2.918], [5.495, 9.634, 3.444], [1.266, 4.688, 7.058], [1.935, 4.732, 9.737], [9.805, 9.181, 4.265], [10.49, 3.425, 10.225], [9.361, 11.034, 6.482], [7.565, 8.816, 1.943], [1.629, 8.302, 2.786], [1.863, 1.009, 9.573], [6.761, 6.484, 7.001], [8.207, 0.882, 10.42]], "Zr": [[6.397, 7.832, 0.331], [9.09, 1.976, 3.426], [4.166, 1.936, 2.226], [5.192, 6.616, 8.284], [7.556, 0.892, 6.957], [3.65, 8.868, 10.479]]}}, "structure_relaxed_by_dft": {"cubic_cell_side_angstrom": 11.206, "positions_angstrom": {"Al": [[0.746, 7.943, 1.276], [6.173, 9.257, 8.225], [4.049, 4.943, 3.159], [10.927, 0.313, 5.796]], "Hf": [[11.025, 3.668, 5.743], [8.483, 5.905, 5.779], [8.925, 7.648, 2.946], [6.54, 10.724, 2.124], [4.989, 10.861, 5.083], [0.912, 10.443, 9.958], [6.237, 2.968, 4.729], [6.824, 4.61, 1.669], [8.51, 9.207, 5.785], [2.668, 9.369, 6.646], [6.181, 0.6, 10.315], [9.423, 2.178, 0.037], [1.694, 6.24, 8.377], [9.569, 8.034, 8.587], [3.45, 9.178, 2.706], [3.089, 4.333, 5.98], [3.549, 0.666, 8.554], [5.414, 3.152, 7.931]], "La": [[5.291, 7.224, 4.991], [0.931, 2.936, 8.744], [0.464, 7.879, 4.882], [9.088, 9.935, 0.19], [0.817, 0.442, 2.16], [9.7, 5.628, 10.968], [3.775, 5.044, 11.083], [0.755, 4.233, 2.435]], "N": [[4.503, 8.351, 1.058], [1.617, 9.214, 0.17], [3.496, 9.059, 4.806], [5.674, 8.153, 9.644]], "O": [[7.304, 2.478, 8.078], [4.861, 1.952, 9.502], [5.001, 3.552, 1.295], [6.782, 10.324, 5.734], [8.018, 1.844, 5.177], [6.056, 5.843, 0.2], [8.208, 3.712, 0.41], [2.447, 9.892, 8.687], [2.818, 5.15, 1.971], [5.144, 4.089, 6.158], [3.512, 5.909, 7.239], [5.628, 5.685, 3.009], [5.272, 4.75, 9.071], [6.749, 10.099, 0.106], [4.847, 8.572, 7.175], [3.137, 11.126, 2.555], [4.358, 10.74, 10.08], [9.676, 7.683, 6.576], [10.955, 6.631, 9.064], [10.409, 2.33, 1.79], [2.178, 2.295, 1.83], [10.094, 3.608, 4.021], [4.272, 3.273, 3.848], [9.702, 4.724, 6.77], [0.336, 6.218, 1.031], [5.496, 0.896, 1.019], [1.508, 7.725, 6.978], [5.69, 1.525, 6.212], [3.456, 5.786, 4.597], [7.356, 4.613, 4.943], [3.186, 7.044, 9.554], [9.978, 6.363, 4.203], [8.353, 0.368, 2.154], [6.268, 11.022, 8.365], [8.273, 6.134, 1.748], [7.646, 7.656, 4.649], [10.292, 8.499, 1.634], [3.669, 11.168, 6.652], [10.879, 0.398, 11.193], [7.875, 8.977, 7.815], [8.561, 7.688, 10.309], [10.703, 0.805, 4.103], [0.926, 10.242, 5.971], [5.543, 0.974, 3.619], [10.451, 9.644, 9.241], [1.541, 3.845, 4.65], [3.31, 2.658, 7.541], [0.0, 1.891, 6.634], [7.277, 3.004, 2.903], [5.469, 9.605, 3.438], [1.245, 4.67, 7.037], [1.936, 4.691, 9.704], [9.78, 9.158, 4.237], [10.456, 3.425, 10.195], [9.348, 10.99, 6.473], [7.554, 8.818, 1.95], [1.616, 8.277, 2.794], [1.867, 1.027, 9.548], [6.781, 6.453, 7.006], [8.19, 0.886, 10.356]], "Zr": [[6.423, 7.794, 0.356], [9.053, 1.975, 3.408], [4.142, 1.924, 2.22], [5.192, 6.59, 8.275], [7.553, 0.884, 6.944], [3.66, 8.853, 10.449]]}}, "run_times": ["melt and quench on the learned potential PET-MAD-S 1.6 (with VASP's single points, to correct its pressure), 6 runs (97 to 100 atoms): 3,718 to 4,695 s each on 4 vCPUs (Intel Xeon).", "r²SCAN+rVV10 relaxation in VASP, 6 runs (97 to 100 atoms): 408 to 2,100 s each on 16 vCPUs (AMD EPYC, Intel Xeon).", "r²SCAN response to a field in VASP, 4 runs (97 to 100 atoms): 1,719 to 3,006 s each on 16 vCPUs (AMD EPYC, Intel Xeon).", "r²SCAN+rVV10 force constants in VASP, 4 runs (97 to 100 atoms): 914 to 1,697 s each on 16 vCPUs (AMD EPYC, Intel Xeon).", "r²SCAN+rVV10 elastic constants in VASP, 6 runs (97 to 100 atoms): 1,038 to 2,237 s each on 16 vCPUs (AMD EPYC, Intel Xeon).", "HSE06 levels in VASP, 4 runs (97 to 100 atoms): 215 to 389 s each on 16 vCPUs (AMD EPYC, Intel Xeon).", "r²SCAN optical spectrum in VASP, 4 runs (97 to 100 atoms): 715 to 1,004 s each on 16 vCPUs (AMD EPYC, Intel Xeon)."]}